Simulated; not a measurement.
{"formula": "Ca2Ir2Sn2B", "space_group": "C2/m", "property": "Mössbauer parameters", "of": {"nucleus": "119Sn"}, "method": {"name": "r²SCAN", "program": "dft", "known_error": "In our tests its isomer shifts missed 27 measured ones by 0.12 mm/s on average, and its splittings were typically a quarter off, and too large for tin(II)."}, "notes": ["The parameters are for atoms at rest. Velocities are for the γ ray of 23.87 keV. The splitting has the sign of eQVzz, for the excited level's tabulated quadrupole moment Q of −132 mb (Stone, IAEA, INDC(NDS)-0833, 2021).", "The isomer shift is against CaSnO₃ or SnO₂, from the density at the nucleus by a straight line that is fitted to the measured shifts of 27 sites. How well it ranks similar crystals hasn't been tested.", "Spin–orbit coupling is left out, which can move the gradients at and beside Ir and Sn. In our tests it moved some heavy elements' by next to nothing, and Bi's in Bi₂Se₃ by over half."], "values": {"sites": {"Sn": {"isomer_shift_mm_per_s": 1.79, "quadrupole_splitting_mm_per_s": -1.32, "Vzz_1e21_V_per_m2": 14.7, "asymmetry": 0.72, "Vzz_axis": "at 63° to its shortest bond (to Ir)"}}}, "structure": {"cell": {"a": 11.658, "b": 4.448, "c": 7.443, "beta": 129.03}, "sites": [["Ca", "4i", 0.4472, 0, 0.7208], ["Ir", "4i", 0.1938, 0, 0.0884], ["Sn", "4i", 0.1621, 0, 0.7048], ["B", "2a", 0, 0, 0]], "relaxed_in": "r²SCAN", "starting_structure": "a guess, made by putting other elements into a known structure and scaling its cell"}, "ground_state": {"method": "r²SCAN", "program": "dft", "energy_above_hull_meV_per_atom": 38, "magnetic_order": "none"}, "notes_on_the_results": {"notes": ["By Löwdin's projections, Sn's valence shell holds 1.43 s and 2.98 p electrons, of which the p orbital along the axis of Vzz holds 0.89 electrons, and the two across it 1.04 each on average. These counts move charge from anions to cations, so they compare only between sites with like neighbours, and to about 0.03 electron. In our tests an imbalance of under 0.2 electron followed the gradient poorly. In a few test crystals an s electron was worth about +3.6 mm/s of shift, and a p electron −0.4."]}, "run_times": {"this_property": ["r²SCAN single point with electric field gradients, 2 runs (7 atoms): 12 s (1,215 k-points) and 27 s (2,592 k-points) on 16 vCPUs (AMD EPYC).", "r²SCAN single point (7 atoms, 576 k-points): 30 s on 4 vCPUs (AMD EPYC).", "Together these used 12 vCPU-minutes."]}}